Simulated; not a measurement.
{"formula": "Pd6BiSb2", "space_group": "P-62m", "property": "relaxed structure and formation energy", "method": {"name": "r²SCAN", "program": "dft", "known_error": "On compounds other than oxides and halides in our tests, it missed measured formation enthalpies by 0.06 eV per atom and volumes by 1.6% on average. Its competing phases and elements may have used any of our builds. Put on one zero, their energies agreed within 0.13 meV per atom in nine of ten, but about one magnetic run in fifty ended in another state."}, "notes": ["A learned potential took the relaxation's first steps, and DFT finished it. No distortion of lower symmetry was looked for, except any that an order of spins or orbitals brings, so the crystal may be unstable against one.", "The values with spin–orbit coupling rest on a further run, with no atom moved. All the others leave it out. In our tests on four compounds of Pb, formation energies lay 0.12 eV per atom below measured enthalpies on average without the coupling, and 0.03 below with it.", "The hull is built from a list of measured and predicted phases of these elements, in the same method. Most of those were relaxed by a learned potential and then loosely by DFT, which in a few left the potential's cell as it was.", "In our tests the cohesive energies of 22 transition metals missed by 0.4 eV per atom on average, and a compound carries its elements' errors in proportion.", "Without spin–orbit coupling, which lowers free atoms of Tl, Pb, Bi and Po, the cohesive energy is too high.", "The states at the Fermi level are averaged over about 0.1 eV.", "A label such as Pd1 counts that element's sites, in the structure's order.", "The formation energy is relative to fcc Pd (ferromagnetic in r²SCAN, unlike the real metal; the moments lower that metal by about 10 meV per Pd atom), rhombohedral Bi and rhombohedral Sb.", "Our list of phases has no other structure of this formula, so none was compared."], "values": {"formation_energy_eV_per_atom": -0.324, "energy_above_hull_meV_per_atom": 92, "cohesive_energy_eV_per_atom": 3.88, "band_gap_eV": 0.0, "states_at_fermi_level_per_eV_per_atom": 0.61, "unenhanced_sommerfeld_coefficient_mJ_per_K2_per_mol_of_atoms": 1.43, "density_g_per_cm3": 11.27, "volume_Å3_per_atom": 17.85, "magnetic_order": "none", "formation_energy_with_spin_orbit_eV_per_atom": -0.299, "band_gap_with_spin_orbit_eV": 0.0, "states_at_fermi_level_with_spin_orbit_per_eV_per_atom": 0.61, "dimensions_of_bonding": 3, "is_polar": false, "nearest_neighbours_Å": {"Pd–Sb": 2.63, "Pd–Bi": 2.83}, "neighbours": {"Pd1": "1 Bi at 2.83 Å, 4 Sb at 2.88 Å and 8 Pd (2 at 2.91, 4 at 3.07 and 2 at 3.24 Å)", "Pd2": "2 Sb at 2.63 Å, 2 Bi at 2.83 Å and 8 Pd (2 at 2.91, 4 at 3.07 and 2 at 3.24 Å) [anticuboctahedron]", "Bi": "9 Pd at 2.83 Å and 2 Bi at 3.24 Å", "Sb": "9 Pd (3 at 2.63 and 6 at 2.88 Å)"}, "shortest_distances_of_other_pairs_Å": {"Sb–Sb": 3.24}, "lowest_mixture_of_other_formulas": [{"formula": "Pd8Sb3", "space_group": "R-3c", "share_of_atoms": 0.733, "formation_energy_eV_per_atom": -0.45, "structure_is_from": "the Materials Project"}, {"formula": "PdBi", "space_group": "P6_3/mmc", "share_of_atoms": 0.133, "formation_energy_eV_per_atom": -0.298, "structure_is_from": "the Materials Project"}, {"formula": "Pd3Bi2Sb", "space_group": "Cmcm", "share_of_atoms": 0.133, "formation_energy_eV_per_atom": -0.345, "structure_is_from": "Alexandria"}], "energy_above_that_mixture_meV_per_atom": 92}, "structure": {"cell": {"a": 7.568, "c": 3.24}, "sites": [["Pd", "3f", 0.3738, 0, 0], ["Pd", "3g", 0.6936, 0, 0.5], ["Bi", "1a", 0, 0, 0], ["Sb", "2d", "1/3", "2/3", 0.5]], "relaxed_in": "r²SCAN", "before_relaxation": {"source": "a calculated one from the Alexandria database", "space_group": "P-62m", "cell": {"a": 7.617, "c": 3.278}, "sites": [["Pd", "3f", 0.3729, 0, 0], ["Pd", "3g", 0.694, 0, 0.5], ["Bi", "1a", 0, 0, 0], ["Sb", "2d", "1/3", "2/3", 0.5]]}}, "notes_on_the_results": {"notes": ["No lower state came from starting with parallel spins."]}, "run_times": {"relaxation_and_ground_state": ["The learned potential PET-MAD, first guess at the structure, which DFT may not use (9 atoms): 15 s on 4 vCPUs (AMD EPYC).", "r²SCAN single point, 5 runs (9 atoms): from 16 s (275 k-points, light settings) to 38 s (735 k-points) on 4 vCPUs (Intel Xeon), summing to 2.3 min.", "r²SCAN relaxation (9 atoms, 275 k-points, 6 steps): 38 s on 4 vCPUs (Intel Xeon).", "r²SCAN relaxation (9 atoms, 735 k-points, 5 steps): 28 s on 16 vCPUs (Intel Xeon).", "r²SCAN single point with band energies (9 atoms, 324 k-points, bands at 144 k-points): 17 s on 16 vCPUs (Intel Xeon).", "r²SCAN single point with density of states (9 atoms, 144 k-points, 1,152-point k-mesh for the density of states): 34 s on 4 vCPUs (Intel Xeon).", "r²SCAN+SOC single point with density of states (9 atoms, 144 k-points, 1,152-point k-mesh for the density of states): 57 s on 16 vCPUs (Intel Xeon).", "Together these used 42 vCPU-minutes."]}}